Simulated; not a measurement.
{"material": "amorphous Si₆₀Y₄₀ oxide", "nominal_atomic_percent": {"O": 64.29, "Si": 21.43, "Y": 14.29}, "how_its_cells_were_made": "The learned potential PET-MAD-S 1.6 cooled 6 melts of about 98 atoms (starting temperature 3900 to 4400 K) at 87 to 97 K/ps, with its pressure corrected to DFT's, to 45% of their starting temperature, and then to 300 K in a few ps. VASP, in r²SCAN+rVV10 without spin, then relaxed each glass's atoms and volume at 0 K. Springs kept the hot anions from pairing. So fast a quench leaves more disorder than a real glass has, and the composition may really crystallise or unmix.", "cell": "Number 4 of 6. One cell's values scatter about the glass's.", "atoms_in_the_cell": {"O": 63, "Si": 21, "Y": 14}, "structure": {"method": "A learned potential's quench, last relaxed in r²SCAN+rVV10 by our DFT code.", "cubic_cell_side_angstrom": 10.87, "positions_angstrom": {"O": [[4.82, 0.96, 7.58], [9.61, 6.19, 5.79], [10.6, 1.8, 3.72], [7.36, 7.72, 5.07], [2.46, 10.69, 10.59], [3.97, 3.85, 10.18], [2.09, 7.05, 0.32], [6.49, 4.55, 9.26], [8.62, 2.63, 10.4], [7.83, 6.81, 7.62], [2.35, 2.29, 1.82], [9.44, 5.16, 0.66], [1.51, 0.49, 5.3], [8.6, 3.31, 2.37], [0.48, 2.53, 6.33], [8.32, 6.0, 2.83], [2.7, 7.77, 2.83], [5.24, 7.23, 9.88], [2.12, 3.04, 8.23], [9.35, 8.88, 7.32], [6.05, 3.93, 0.95], [8.34, 3.51, 7.45], [4.73, 6.54, 4.62], [10.65, 2.01, 8.79], [4.42, 1.46, 4.5], [9.85, 0.24, 5.71], [6.44, 10.02, 6.4], [5.3, 9.63, 8.8], [3.89, 3.53, 5.9], [8.84, 3.14, 4.96], [6.43, 2.68, 5.73], [1.47, 4.55, 10.27], [4.48, 6.47, 1.48], [4.61, 7.51, 7.25], [9.46, 0.1, 10.11], [5.11, 1.2, 1.97], [0.6, 9.06, 9.23], [2.08, 10.71, 7.93], [10.78, 4.62, 8.13], [9.18, 9.26, 3.17], [0.98, 9.66, 3.08], [8.04, 8.79, 9.66], [6.76, 7.35, 1.28], [8.01, 1.1, 3.33], [1.42, 5.6, 5.25], [0.88, 7.36, 7.04], [2.9, 5.54, 8.34], [4.72, 9.06, 0.83], [7.07, 10.72, 0.28], [5.73, 2.02, 10.26], [10.86, 1.82, 0.59], [10.65, 4.63, 2.98], [0.15, 8.0, 4.71], [2.96, 9.04, 5.1], [3.02, 8.5, 9.09], [10.67, 7.55, 1.95], [5.76, 10.09, 3.8], [5.31, 3.84, 3.62], [9.61, 6.89, 9.45], [7.33, 0.3, 8.55], [3.28, 10.49, 2.9], [2.54, 5.1, 2.14], [7.25, 5.16, 5.58]], "Si": [[7.72, 3.63, 6.03], [2.02, 9.81, 9.29], [10.59, 8.52, 3.2], [4.73, 0.33, 3.3], [4.56, 8.13, 8.72], [2.5, 9.17, 3.58], [9.03, 2.31, 3.62], [0.3, 6.63, 5.69], [0.13, 1.3, 5.26], [2.67, 4.25, 9.26], [5.98, 10.76, 7.73], [8.04, 6.57, 5.98], [5.65, 3.64, 10.21], [5.33, 7.61, 0.6], [9.26, 4.86, 2.28], [2.8, 6.64, 1.66], [5.05, 2.94, 4.95], [0.44, 3.16, 7.84], [9.89, 1.67, 10.17], [7.95, 10.42, 9.84], [8.78, 7.9, 8.44]], "Y": [[2.95, 1.48, 6.68], [7.2, 1.92, 1.2], [8.0, 10.14, 4.73], [0.86, 3.87, 1.35], [3.35, 5.73, 6.13], [8.88, 7.38, 0.83], [4.78, 0.06, 10.76], [8.67, 4.64, 9.2], [4.06, 3.54, 1.85], [1.4, 0.48, 1.56], [6.19, 5.95, 3.19], [1.1, 6.76, 9.26], [5.13, 8.5, 5.37], [0.48, 9.54, 6.77]]}}, "density": {"method": "The volume that VASP's r²SCAN+rVV10 gave after the learned potential's quench.", "known_error": "It was 4% from the measured density (root mean square) in 45 oxide glasses and dense films.", "g_per_cm3": 3.68}, "thermal_conductivity": {"method": "Calculated by the harmonic theory of Allen and Feldman, in r²SCAN+rVV10 without spin, by our plane-wave PAW DFT code. That relaxed the cell's atoms again at its volume, to 0.003 eV/Å, and found its force constants by perturbation theory, at 500 eV and Γ. They were interpolated to 4×4×4 wavevectors, with the long-ranged forces of the Born charges. A mode's diffusivity sums its couplings to the others by the heat flux, and we gave that sum's delta function a Gaussian's standard deviation of 1.4 meV, which is four spacings of the lower half of the modes. The modes have Bose–Einstein statistics, and the structure is frozen at every temperature. Anharmonicity, the long free paths of sound waves, any electrons' heat and a film's interfaces are left out.", "known_error": "It usually reads low, and it failed its check on films. For about 55 bulk oxide glasses at room temperature, it gave a median 0.8 of the measured value, and 0.65 to 1.1 for eight in ten. About a quarter of those were measured as diffusivities, which we multiplied by our own heat capacities. For 19 oxide and nitride films the median was 0.8 too, but that range was 0.5 to 1.6, and it predicted the changes between one laboratory's films no better than assuming none. In–Zn and In–Ga–Zn oxides read 0.45 to 0.75, and no oxide of Hf or Zr could be checked. Other temperatures are nearly unchecked, and the cold values can be much lower still, as Si₃N₄'s was at 100 K.", "at_300_k_w_per_m_k": 0.706, "along_x_y_and_z_at_300_k_w_per_m_k": [0.741, 0.712, 0.665], "by_temperature_w_per_m_k": {"100 K": 0.384, "150 K": 0.512, "200 K": 0.599, "250 K": 0.66, "300 K": 0.706, "400 K": 0.767, "500 K": 0.805, "600 K": 0.83}}, "dielectric_response": {"method": "Perturbation theory in r²SCAN+rVV10 by our DFT code, on a shifted 2×2×2 mesh, with the ions' part from the harmonic modes at Γ. One soft mode can dominate that part in a cell.", "known_error": "These weren't themselves checked against measurements. In 356 oxide cells both constants were a median 2% above those of a method in VASP, whose static constant erred by about 25% against measured oxides. That one was 1.6 to 1.8 times too high for five of nine films with much La or Zr, and only 0.4 to 0.6 of the four highest measured constants, those of Nb₂O₅, SrTa₂O₆, LaLuO₃ and a bismuth borate.", "electronic_dielectric_constant": 2.95, "static_dielectric_constant": 13.6, "mean_born_charges_e": {"O": -1.9, "Si": 3.26, "Y": 3.65}}, "run_times": ["r²SCAN+rVV10 relaxation, perturbation theory with a field and Allen–Feldman sums in our DFT code (98 atoms): 467 s on 16 vCPUs (AMD EPYC)."]}